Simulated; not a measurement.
{"fragment": "CHCCCHCHC", "formula": "C6H3", "face": "Rh(211)", "about": "Part of a network of reactions for the thermal atomic layer deposition of Rh on itself. The slab was cut from the crystal at rev-vdW-DF2's lattice (a = 3.811 Å), and is 8.4 Å thick, with its lowest 50% of atoms held. It has (111) terraces three atoms wide, between (100) steps. In rev-vdW-DF2's tests of this slab with Cl, CO and an adatom, a finer k-mesh than the energies' moved an energy of adsorption by up to 0.02 eV (1.3%), a wider cell (where the site was the same) by 0.006 eV (0.4%), and more held layers by 0.03 eV (1.7%), where the percentages are of those energies' mean size. The clean slab has no moment in rev-vdW-DF2, but r²SCAN+rVV10 has a magnetic state that is 2 meV an atom lower, which isn't used.", "method": "Plane-wave PAW DFT. rev-vdW-DF2 made the structures and vibrations, from starts that learned potentials proposed, and r²SCAN+rVV10, optB88-vdW and RPBE are single points on those structures. optB88-vdW is close kin to rev-vdW-DF2, so their agreement shows little, and RPBE has no dispersion, so it binds large fragments too weakly. A star marks what is adsorbed. Each fragment is alone in its cell on a clean face, where a film that grows is crowded and rough. Energies are electronic, with no zero-point energy unless they say so. The slab is Rh72, with its lowest 36 atoms held, in a cell of 1.07 nm² by 25 Å, with a dipole correction. Its k-mesh is 2×2 shifted for structures and 3×3 for energies, which are extrapolated from a Gaussian smearing of 0.2 eV. Each energy had a search for lower electronic states. rev-vdW-DF2's also tested for a magnet, and the other methods have spin only where it found one. Free molecules and solids were relaxed in rev-vdW-DF2 too, in cells and meshes of their own, and each method has one cutoff for them and the slab. Atoms count as bonded within 1.22 times the sum of their covalent radii plus 0.1 Å, and hollows of different stacking aren't told apart. Wavenumbers are with the slab held still, so by the reduced mass the stretch of a bond to one of its atoms is too low, by up to about half where that atom is much the lighter.", "search": "The learned potential PET-MAD relaxed 112 starts, which were made by docking it at random sites. It then tried 96 changes to the lowest. Another learned potential relaxed 144 more starts. DFT relaxed 5 of the proposed structures.", "known_errors": ["Against 9 binding energies of H, O and small molecules on Ru, Rh and Ir, derived from measurements, the mean absolute error was 0.33 eV (29% of the mean size) in rev-vdW-DF2, 0.49 (43%) in r²SCAN+rVV10, 0.33 (29%) in optB88-vdW and 0.29 (25%) in RPBE. In rev-vdW-DF2, all of them were too strong. RPBE's error is mostly that of NH₃ and two alkanes, which it binds too weakly or not at all. In rev-vdW-DF2, 7 differences between them of over 0.2 eV (0.61 on average) were 25% off, and 100% had the right sign. So rev-vdW-DF2 missed our pass mark (0.2 eV and 25%, with differences under 50% off and 85% right in sign). Trends between faces are barely tested. No measured case had a halogen, a precursor or a large ligand, or was on Mo or a compound.", "A random 75 early fragments were searched again, about three times as hard and from another seed. In rev-vdW-DF2 that found a state over 0.1 eV lower (3% of a mean formation energy) in 6 of them, by at most 0.8 eV. The larger ones among them had had about 50 to 65 starts on PET-MAD, where later ones have 112."], "first_starts_that_became_something_else_on_PET-MAD": {"CHCCCCHC* + H*": 2, "cyclo[C(CCH)CCHCH]*": 1, "cyclo[CCCHCCHCH]*": 1, "CHCCCHCC* + H*": 1, "others": 1}, "formation_energy_eV": {"reaction": "6 CH4(g) → CHCCCHCHC* + 10.5 H2(g)", "rev-vdW-DF2": 5.87, "r²SCAN+rVV10": 6.47, "optB88-vdW": 6.07, "RPBE": 8.04, "range": "2.17 eV, 33% of their mean size (0.60 eV without RPBE)", "signs": "agree"}, "in_rev-vdW-DF2": {"bonded": "C to 3 Rh (×2); C to 1 Rh; C to 2 Rh (×2)", "bonds_to_the_slab_Å": {"C1–Rh(s)": [1.92, 2.01, 2.03], "C2–Rh(s)": [2.27], "C6–Rh(s)": [2.08, 2.12], "C7–Rh(s)": [2.0, 2.49, 2.5], "C8–Rh(s)": [2.04, 2.09]}, "own_bonds_Å": {"C1–C2": 1.44, "C2–H3": 1.09, "C2–C4": 1.42, "C4–H5": 1.09, "C4–C6": 1.43, "C6–C7": 1.42, "C7–C8": 1.41, "C8–H9": 1.1}, "bader_charge_e": -0.82, "bader_charges_e": {"C1": -0.34, "C2": -0.06, "H3": 0.07, "C4": -0.02, "H5": 0.06, "C6": -0.18, "C7": -0.19, "C8": -0.22, "H9": 0.06}, "work_function_eV": {"clean": 5.15, "with_it": 4.58}, "d_band_centre_of_the_bonded_atoms_when_clean_eV": -1.71, "largest_move_of_a_slab_atom_Å": 0.22, "wavenumbers_cm-1": "125 190 260 303 317 361 390 439 471 506 510 646 712 722 737 839 918 1041 1049 1109 1145 1316 1322 1408 2942 3053 3077", "poses_and_their_eV_above_it_on_the_structures_mesh": [["C to 3 Rh (×2); C to 1 Rh; C to 2 Rh (×2)", 0.0], ["C to 4 Rh; C to 1 Rh (×2); C to 2 Rh (×3)", 0.07]], "structure_Å": "C1 0.00 0.00 0.97; C2 -0.82 0.58 1.99; H3 -0.42 1.11 2.86; C4 -2.19 0.24 1.87; H5 -2.95 0.57 2.59; C6 -2.52 -0.65 0.80; C7 -3.75 -1.26 0.45; C8 -4.92 -1.74 1.07; H9 -5.01 -1.70 2.17; Rh(s) -0.90 -1.00 -0.53; Rh(s) -0.47 1.76 0.08; Rh(s) 1.70 -0.12 0.09; Rh(s) -2.93 0.84 -0.60; Rh(s) -3.30 -1.81 -1.43; Rh(s) -4.67 -3.56 0.06; Rh(s) -6.70 -1.81 0.07"}, "run_times": ["a search for a fragment's poses with the learned potential PET-MAD (81 atoms): 1,140 s on 16 vCPUs (Intel Xeon).", "relaxations with a learned potential, and not DFT (81 atoms): 19 s on one shared H100.", "rev-vdW-DF2 relaxation of a slab, 6 runs (72 to 81 atoms): 34 to 334 s each on 16 vCPUs (AMD EPYC, Intel Xeon).", "rev-vdW-DF2 single point on a slab, with a search for lower electronic states, 4 runs (72 to 81 atoms): 25 to 949 s each on 16 vCPUs (AMD EPYC, Intel Xeon).", "r²SCAN+rVV10 single point on a slab, with a search for lower electronic states, 2 runs (72 to 81 atoms): 122 to 263 s each on 16 vCPUs (AMD EPYC).", "optB88-vdW single point on a slab, with a search for lower electronic states, 2 runs (72 to 81 atoms): 38 to 60 s each on 16 vCPUs (AMD EPYC).", "RPBE single point on a slab, with a search for lower electronic states, 2 runs (72 to 81 atoms): 29 to 44 s each on 16 vCPUs (AMD EPYC).", "rev-vdW-DF2 force constants of an adsorbate by finite differences in the DFT code, 2 runs (81 atoms): 459 to 1,355 s each on 16 vCPUs (Intel Xeon)."]}